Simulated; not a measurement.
{"formula": "K2AgTaS4", "space_group": "Fddd", "property": "infrared spectrum", "method": {"name": "r²SCAN+rVV10, from the harmonic vibrations at Γ and the Born charges, with the response to a field in r²SCAN", "program": "dft", "known_error": "In our tests of r²SCAN on 200 measured infrared and Raman lines of 41 crystals, half of the frequencies were within 1.6% and nine in ten within 7%, soft ones worst, but no intensity was compared with a measurement."}, "notes": ["By symmetry, the optical modes are 4Ag + 6B1g + 7B2g + 7B3g, seen in Raman spectra alone; 5B1u + 6B2u + 6B3u, seen in infrared spectra alone; and 4Au, seen in neither.", "Only a few kinds of bond are examined in naming a mode's motion, so it may also stretch others.", "The lines are at their harmonic, transverse frequencies, and a negative one is imaginary. Stability away from Γ wasn't calculated. Intensities are areas, averaged over directions and for a mole of the formula as it's written. A relative one has the largest as 100, and is null where symmetry forbids the line. Brackets give the direction of the field that is absorbed. Only the main shares of the kinetic energy are given.", "The values leave out spin–orbit coupling.", "The remaining notes are on the crystal's structure and ground state.", "r²SCAN+rVV10 puts Cu's and Ag's filled d levels too high, so such a compound's gap is typically 0.6 to 1.1 eV too narrow, and can close."], "values": {"infrared_active_lines": 17, "strongest_line_cm-1": null, "as_calculated_for_the_unstable_structure": {"strongest_line_cm-1": 400, "its_intensity_km_per_mol": 404, "total_intensity_km_per_mol": 1229, "highest_polar_longitudinal_frequency_cm-1": 428, "lines": [{"frequency_cm-1": -25, "symmetry": "B3g", "relative_intensity": null, "raman_active": true, "kinetic_energy": "K 50%, S 39%"}, {"frequency_cm-1": 27, "symmetry": "B2g", "relative_intensity": null, "raman_active": true, "kinetic_energy": "Ta 36%, Ag 32%, S 26%"}, {"frequency_cm-1": 36, "symmetry": "B3g", "relative_intensity": null, "raman_active": true, "kinetic_energy": "Ta 33%, Ag 23%, S 23%"}, {"frequency_cm-1": 39, "symmetry": "B1g", "relative_intensity": null, "raman_active": true, "kinetic_energy": "Ag 82%"}, {"frequency_cm-1": 47, "symmetry": "B2g", "relative_intensity": null, "raman_active": true, "kinetic_energy": "K 42%, Ag 32%, S 16%"}, {"frequency_cm-1": 51, "symmetry": "B1u (∥ c)", "relative_intensity": 0, "raman_active": false, "kinetic_energy": "Ag 68%, S 15%"}, {"frequency_cm-1": 56, "symmetry": "B3u (∥ a)", "relative_intensity": 6, "raman_active": false, "kinetic_energy": "K 69%, S 25%"}, {"frequency_cm-1": 58, "symmetry": "B2u (∥ b)", "relative_intensity": 0, "raman_active": false, "kinetic_energy": "Ag 58%, K 17%, S 17%"}, {"frequency_cm-1": 71, "symmetry": "B2u (∥ b)", "relative_intensity": 5, "raman_active": false, "kinetic_energy": "K 78%"}, {"frequency_cm-1": 72, "symmetry": "B3u (∥ a)", "relative_intensity": 6, "raman_active": false, "kinetic_energy": "S 73%, K 23%"}, {"frequency_cm-1": 76, "symmetry": "B2g", "relative_intensity": null, "raman_active": true, "kinetic_energy": "K 57%, Ag 23%"}, {"frequency_cm-1": 77, "symmetry": "B1g", "relative_intensity": null, "raman_active": true, "kinetic_energy": "Ta 63%, S 26%"}, {"frequency_cm-1": 96, "symmetry": "B3g", "relative_intensity": null, "raman_active": true, "kinetic_energy": "S 61%, K 35%"}, {"frequency_cm-1": 105, "symmetry": "B3u (∥ a)", "relative_intensity": 4, "raman_active": false, "kinetic_energy": "K 90%"}, {"frequency_cm-1": 106, "symmetry": "B1u (∥ c)", "relative_intensity": 20, "raman_active": false, "kinetic_energy": "K 76%, Ta 19%"}, {"frequency_cm-1": 108, "symmetry": "B1g", "relative_intensity": null, "raman_active": true, "kinetic_energy": "K 96%"}, {"frequency_cm-1": 110, "symmetry": "Ag", "relative_intensity": null, "raman_active": true, "kinetic_energy": "K 96%"}, {"frequency_cm-1": 113, "symmetry": "B2u (∥ b)", "relative_intensity": 21, "raman_active": false, "kinetic_energy": "K 86%"}, {"frequency_cm-1": 116, "symmetry": "B3g", "relative_intensity": null, "raman_active": true, "kinetic_energy": "K 94%"}, {"frequency_cm-1": 120, "symmetry": "B2g", "relative_intensity": null, "raman_active": true, "kinetic_energy": "K 91%"}, {"frequency_cm-1": 123, "symmetry": "Au", "relative_intensity": null, "raman_active": false, "kinetic_energy": "K 96%"}, {"frequency_cm-1": 141, "symmetry": "B3u (∥ a)", "relative_intensity": 1, "raman_active": false, "kinetic_energy": "Ag 63%, Ta 25%"}, {"frequency_cm-1": 144, "symmetry": "B3g", "relative_intensity": null, "raman_active": true, "kinetic_energy": "Ag 58%, Ta 29%"}, {"frequency_cm-1": 152, "symmetry": "B1g", "relative_intensity": null, "raman_active": true, "kinetic_energy": "S 87%"}, {"frequency_cm-1": 154, "symmetry": "B2u (∥ b)", "relative_intensity": 0, "raman_active": false, "kinetic_energy": "S 82%"}, {"frequency_cm-1": 154, "symmetry": "B1u (∥ c)", "relative_intensity": 2, "raman_active": false, "kinetic_energy": "S 84%"}, {"frequency_cm-1": 161, "symmetry": "B2g", "relative_intensity": null, "raman_active": true, "kinetic_energy": "S 77%, Ta 15%"}, {"frequency_cm-1": 179, "symmetry": "Ag", "relative_intensity": null, "raman_active": true, "kinetic_energy": "S 96%"}, {"frequency_cm-1": 180, "symmetry": "Au", "relative_intensity": null, "raman_active": false, "kinetic_energy": "S 96%"}, {"frequency_cm-1": 193, "symmetry": "B1u (∥ c)", "relative_intensity": 6, "raman_active": false, "kinetic_energy": "S 91%"}, {"frequency_cm-1": 196, "symmetry": "B1g", "relative_intensity": null, "raman_active": true, "kinetic_energy": "S 91%"}, {"frequency_cm-1": 199, "symmetry": "B2u (∥ b)", "relative_intensity": 5, "raman_active": false, "kinetic_energy": "S 89%"}, {"frequency_cm-1": 202, "symmetry": "B2g", "relative_intensity": null, "raman_active": true, "kinetic_energy": "S 89%"}, {"frequency_cm-1": 240, "symmetry": "B3g", "relative_intensity": null, "raman_active": true, "kinetic_energy": "S 81%"}, {"frequency_cm-1": 240, "symmetry": "B3u (∥ a)", "relative_intensity": 20, "raman_active": false, "kinetic_energy": "S 81%"}, {"frequency_cm-1": 248, "symmetry": "Ag", "relative_intensity": null, "raman_active": true, "kinetic_energy": "S 100%"}, {"frequency_cm-1": 249, "symmetry": "Au", "relative_intensity": null, "raman_active": false, "kinetic_energy": "S 100%"}, {"frequency_cm-1": 400, "symmetry": "B3u (∥ a)", "relative_intensity": 100, "raman_active": false, "kinetic_energy": "S 80%, Ta 20%", "motion": "stretches Ta–S"}, {"frequency_cm-1": 406, "symmetry": "B2u (∥ b)", "relative_intensity": 62, "raman_active": false, "kinetic_energy": "S 78%, Ta 21%", "motion": "stretches Ta–S"}, {"frequency_cm-1": 410, "symmetry": "B3g", "relative_intensity": null, "raman_active": true, "kinetic_energy": "S 82%, Ta 18%", "motion": "stretches Ta–S"}, {"frequency_cm-1": 413, "symmetry": "B1u (∥ c)", "relative_intensity": 46, "raman_active": false, "kinetic_energy": "S 80%, Ta 20%", "motion": "stretches Ta–S"}, {"frequency_cm-1": 419, "symmetry": "B2g", "relative_intensity": null, "raman_active": true, "kinetic_energy": "S 80%, Ta 20%", "motion": "stretches Ta–S"}, {"frequency_cm-1": 431, "symmetry": "Au", "relative_intensity": null, "raman_active": false, "kinetic_energy": "S 100%", "motion": "stretches Ta–S"}, {"frequency_cm-1": 431, "symmetry": "B1g", "relative_intensity": null, "raman_active": true, "kinetic_energy": "S 81%, Ta 18%", "motion": "stretches Ta–S"}, {"frequency_cm-1": 436, "symmetry": "Ag", "relative_intensity": null, "raman_active": true, "kinetic_energy": "S 100%", "motion": "stretches Ta–S"}]}}, "structure": {"origin_choice": 2, "cell": {"a": 5.907, "b": 13.071, "c": 22.381}, "sites": [["K", "16g", 0.125, 0.125, 0.4434], ["Ag", "8a", 0.125, 0.125, 0.125], ["Ta", "8b", 0.125, 0.125, 0.625], ["S", "32h", 0.0889, 0.2704, 0.9343]], "relaxed_in": "r²SCAN+rVV10", "starting_structure": "a measured one from the Crystallography Open Database"}, "ground_state": {"method": "r²SCAN+rVV10", "program": "dft", "energy_above_hull_meV_per_atom": 0, "magnetic_order": "none"}, "notes_on_the_results": {"notes": ["No line or strength counts as a value, since the structure is unstable.", "The Born charges, as means over directions and each element's atoms, are 1.24 for K, 0.42 for Ag, 2.38 for Ta and −1.32 for S. A line's dipole needn't follow from the mean Born charges, since their principal values run from 1.57 to 3.58 for Ta and from −2.44 to −0.57 for S.", "An imaginary frequency means that in r²SCAN+rVV10 the crystal would distort along that vibration. Moving the atoms along the vibration at 25i cm⁻¹ would lower the space group to C2/c."]}, "run_times": {"this_property": ["r²SCAN+rVV10 finite-difference Γ-point phonons with their ground state (16 atoms, 48 k-points): 95 s on 16 vCPUs (AMD EPYC).", "r²SCAN DFPT permittivity and Born charges with their ground state (16 atoms, 48 k-points, further k-points of its own for the field's response): 17 s on 16 vCPUs (AMD EPYC).", "Together these used 30 vCPU-minutes."]}}